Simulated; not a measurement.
{"formula": "CoPt2", "space_group": "Pnma", "property": "electric field gradients and quadrupole couplings", "method": {"name": "r²SCAN", "program": "our DFT code", "known_error": "In our tests on 74 crystals, none a known magnet or with a U, 83 quadrupole couplings lay typically 10% from the measured ones, but small ones can be far off, and in four salts with nearly degenerate d orbitals Fe's Mössbauer splittings were mostly 1.6 to 3 times too large."}, "notes": ["The gradients are for atoms at rest. Vzz is the tensor's principal value of largest size. A coupling is the size of eQVzz/h, for the isotope's tabulated quadrupole moment Q (Stone, IAEA, INDC(NDS)-0833, 2021). A site's number counts its element's sites in the structure's order. The gradients are calculated with harder PAW data than usual, which can change the gradients at elements other than Pt by about a tenth.", "Spin–orbit coupling is left out, which can move the gradients at and beside Pt. In our tests it moved some heavy elements' by next to nothing, and Bi's in Bi₂Se₃ by over half.", "The gradients are those of the magnetic state, whose order, uneven filling of the orbitals or slight distortion can give a site a gradient or an asymmetry that the structure's symmetry forbids. Where it makes a site's atoms differ, the largest is given. An NQR line leaves out the hyperfine field of that order, which would split it.", "The remaining notes are on the crystal's structure and ground state.", "r²SCAN puts the magnetic metals Cr, Fe and Co too low in energy beside many of their compounds, so one that has been made can seem unstable, most of all where that element is among its competing phases.", "r²SCAN can give a metal moments that are too large, or that the real one lacks, and can choose the wrong order."], "caution": "Some of these results are doubtful; see the notes after them.", "values": {"sites": {"Co": {"Vzz_1e21_V_per_m2": -4.46, "asymmetry": 0.07, "isotope": "59Co", "quadrupole_coupling_size_MHz": 45.3, "highest_NQR_line_MHz": 9.7}}}, "structure": {"cell": {"a": 5.422, "b": 3.821, "c": 8.157}, "sites": [["Co", "4c", 0.118, 0.25, 0.0781], ["Pt", "4c", 0.121, 0.25, 0.7571], ["Pt", "4c", 0.1294, 0.25, 0.4189]], "relaxed_in": "r²SCAN", "starting_structure": "a calculated one from the Open Quantum Materials Database"}, "ground_state": {"method": "r²SCAN", "program": "our DFT code", "energy_above_hull_meV_per_atom": 27, "magnetic_order": "ferromagnetic"}, "notes_on_the_results": {"notes": ["By Löwdin's projections, Pt1's d orbitals hold 9.00 electrons, and dxy + dx²−y² − (dxz + dyz)/2 − dz² is +0.06, with z along the axis of Vzz; Pt2's d orbitals hold 8.99 electrons, and dxy + dx²−y² − (dxz + dyz)/2 − dz² is −0.07, with z along the axis of Vzz. These counts move charge from anions to cations, so they compare only between sites with like neighbours, and to about 0.03 electron. A positive imbalance makes Vzz more positive, but uneven p orbitals, which aren't counted, often outweigh it.", "The gradient at Pt1 and Pt2 is what is left of large parts that cancel. In our repeats of gradients over 0.3 × 10²¹ V/m² that passed our other checks, our DFT code's and VASP's sizes differed by over a quarter at 3 of 36 sites of Pd and 12 of 55 of Pt.", "At Co, a coarser mesh of k-points may change the gradient by up to a quarter, or by 0.04 × 10²¹ V/m² where it is small.", "The remaining notes are on the crystal's structure and ground state.", "The crystal lies 27 meV per atom above another structure of this formula, one from Alexandria in space group I4/mmm."]}, "run_times": {"this_property": ["Our DFT code, r²SCAN single point with electric field gradients, 2 runs (12 atoms, spin-polarised, 800 eV cutoff): 99 s (528 k-points) and 3.2 min (1,056 k-points) on 16 vCPUs (AMD EPYC).", "Our DFT code, r²SCAN single point (12 atoms, 528 k-points, spin-polarised): 74 s on 16 vCPUs (AMD EPYC).", "Together these used 97 vCPU-minutes."]}}